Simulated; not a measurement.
{"formula": "Cs3H2I3", "space_group": "P-1", "property": "orbital make-up of the electronic states", "method": {"name": "r²SCAN+rVV10, with Löwdin's projections of the states", "program": "our DFT code", "known_error": "In our tests on 61 crystals, our DFT code and VASP agreed within 0.05 eV on a centre and 1 point on a share nine times in ten, but another choice of orbitals often changes a share by 10 to 60% of itself, and typically moves a centre by 0.1 eV, or by 0.3 for an early metal's d and 0.7 for a metal's p."}, "notes": ["Our DFT code projects the states on free atoms' orbitals, made orthogonal by Löwdin's method, and our own script averages over energy, so counts and shares are approximate.", "A shell's centre is the mean energy of the middle 80% of its filled states, over all its element's atoms, and its marks are the means around their 10% and 90% points. Its count includes its share of the bonds, so a formally empty shell has one too.", "Energies are from the valence-band top, and states are counted down to −12 eV, or −17 for Cs 5p and I 5p. A shell may have gaps between its marks, so its centre is a mean and needn't be a level. Weight in a distant band can pull a mark far out, and the centre too.", "The shares of the highest filled and the lowest empty state are means over any states that are degenerate with them. Those within 0.3 eV can differ, since a flatter band nearby can outweigh that state.", "The empty d shell of Cs isn't projected on, so the other atoms' shares take in part of that weight.", "These states are calculated without spin–orbit coupling, which would split Cs 5p and I 5p.", "The remaining notes are on the crystal's structure and ground state.", "The gap in r²SCAN+rVV10 is typically 20 to 30% too narrow, by our tests.", "With spin–orbit coupling a gap in r²SCAN+rVV10 is usually too narrow, so it needn't be nearer the real one than the gap without."], "caution": "Some of these results are doubtful; see the notes after them.", "structure": {"cell": {"a": 4.708, "b": 6.605, "c": 11.038, "alpha": 105.23, "beta": 103.68, "gamma": 96.31}, "sites": [["Cs", "1a", 0, 0, 0], ["Cs", "2i", 0.1585, 0.6756, 0.3056], ["H", "2i", 0.4848, 0.5443, 0.5256], ["I", "1e", 0.5, 0.5, 0], ["I", "2i", 0.2659, 0.8617, 0.6899]], "relaxed_in": "r²SCAN+rVV10", "starting_structure": "a calculated one from the Alexandria database"}, "values": {"filled_shells": {"Cs 5p": {"electrons_per_atom": 6.0, "centre_eV": -7.38, "lower_mark_eV": -7.6, "upper_mark_eV": -7.2}, "H 1s": {"electrons_per_atom": 1.0, "centre_eV": -5.47, "lower_mark_eV": -7.4, "upper_mark_eV": -4.4}, "I 5p": {"electrons_per_atom": 5.7, "centre_eV": -0.61, "lower_mark_eV": -1.1, "upper_mark_eV": -0.2}}, "shares_within_0.3_eV_of_the_valence_band_top_percent": {"I 5p": 97, "H 1s": 1, "the rest": 2}, "shares_within_0.3_eV_of_the_conduction_band_bottom_percent": {"I 5p": 1, "H 1s": 1, "the rest": 98}, "shares_of_the_highest_filled_state_percent": {"I 5p": 97, "H 1s": 1, "the rest": 2}, "shares_of_the_lowest_empty_state_percent": {"H 1s": 1, "the rest": 99}}, "ground_state": {"method": "r²SCAN+rVV10", "program": "our DFT code", "energy_above_hull_meV_per_atom": 49, "magnetic_order": "none"}, "notes_on_the_results": {"notes": ["The highest energy at which Cs 5p holds most of the states is −7.18 eV, and the next band begins 1.80 eV above that.", "The rest of the states lies in shells that aren't named, such as most elements' outer s, or in no orbital, as between the atoms. At the conduction-band bottom it is so large that the named shells are a poor description. Most metals' empty p shells aren't projected on, so their neighbours' counts and shares take in part of that weight."]}, "run_times": {"this_property": ["Our DFT code, r²SCAN+rVV10 single point with density of states (8 atoms, 72 k-points, 648-point k-mesh for the density of states): 47 s on 16 vCPUs (Intel Xeon)."]}}